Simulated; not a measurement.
{"series": "Exchange of Cl in AlMe2Cl with a co-reactant, in the gas", "what_changes": "the co-reactant", "about": "These values are gathered from the members' own records, and the series may have further members that aren't given here. A pair of members is compared in the methods that have both. The methods disagree on it if two put it in opposite orders, each by more than any stated margin, and it's otherwise too close to tell if one is within that margin. Signs are counted likewise. A percentage is null where the mean size is within the margin. Agreement between methods doesn't show that they're right.", "quantities": [{"quantity": "the reaction's enthalpy at 298 K, in kJ/mol", "methods_and_checks": ["Single points, in Gaussian bases, on PBE0-D3(BJ) structures, with shared vibrational and spin–orbit terms. CCSD(T) is in a triple-zeta basis, with MP2's correction to quadruple zeta. A member may never have been made. The check that follows covers only the members that are marked as within it. On 30 measured exchange enthalpies (nearly all the mean, per ligand, of replacing all of a centre's halides, methyls or hydrides with HF or water), ωB97M-V is off by a mean of 5 kJ/mol (11%), and passes the marks that were set beforehand."], "members": [{"member": "HF, which leaves F on the centre and gives H–Cl", "note": "It's within the check.", "ωB97M-V": -22.7, "PBE0-D3(BJ)": -16.4, "r²SCAN-D4": -23.4, "ωB97M(2)": -22.8, "CCSD(T)": -24.4}, {"member": "NH3, which leaves NH2 on the centre and gives H–Cl", "ωB97M-V": 71.6, "PBE0-D3(BJ)": 74.7, "r²SCAN-D4": 73.4, "ωB97M(2)": 71.0, "CCSD(T)": 69.6}, {"member": "H2O, which leaves OH on the centre and gives H–Cl", "ωB97M-V": 29.1, "PBE0-D3(BJ)": 34.3, "r²SCAN-D4": 29.2, "ωB97M(2)": 28.4, "CCSD(T)": 27.2}], "agreement": {"margin": 4.0, "all methods": {"on_each_member's_sign": {"agree": 3, "disagree": 0}, "on_each_pair's_order": {"agree": 3, "disagree": 0}}, "PBE0-D3(BJ) against ωB97M-V": {"on_each_member's_sign": {"agree": 3, "disagree": 0}, "on_each_pair's_order": {"agree": 3, "disagree": 0}, "mean_difference": 4.87, "mean_absolute_difference_as_percent_of_the_mean_size": 11.8, "mean_absolute_difference_in_changes_between_members_as_percent_of_their_mean_size": 3.4}, "r²SCAN-D4 against ωB97M-V": {"on_each_member's_sign": {"agree": 3, "disagree": 0}, "on_each_pair's_order": {"agree": 3, "disagree": 0}, "mean_difference": 0.4, "mean_absolute_difference_as_percent_of_the_mean_size": 2.1, "mean_absolute_difference_in_changes_between_members_as_percent_of_their_mean_size": 2.7}, "ωB97M(2) against ωB97M-V": {"on_each_member's_sign": {"agree": 3, "disagree": 0}, "on_each_pair's_order": {"agree": 3, "disagree": 0}, "mean_difference": -0.467, "mean_absolute_difference_as_percent_of_the_mean_size": 1.1, "mean_absolute_difference_in_changes_between_members_as_percent_of_their_mean_size": 0.6}, "CCSD(T) against ωB97M-V": {"on_each_member's_sign": {"agree": 3, "disagree": 0}, "on_each_pair's_order": {"agree": 3, "disagree": 0}, "mean_difference": -1.87, "mean_absolute_difference_as_percent_of_the_mean_size": 4.5, "mean_absolute_difference_in_changes_between_members_as_percent_of_their_mean_size": 0.3}}}, {"quantity": "the saddle point's enthalpy over the separate reactants at 298 K, in kJ/mol", "methods_and_checks": ["Single points, in Gaussian bases, on PBE0-D3(BJ) structures, with shared vibrational and spin–orbit terms. CCSD(T) is in a triple-zeta basis, with MP2's correction to quadruple zeta. A member may never have been made. The check that follows covers only the members that are marked as within it. A check on 9 measured activation energies (of β-hydride elimination from alkyls of B, Al and Ga, and of the decay of SiH4, Si2H6 and GeH4) missed its marks, as only 5 gave a saddle in PBE0. With ωB97M-V added for such saddles, 9 of the same cases give one, and ωB97M-V is off by a mean of 10 kJ/mol (6.3%), and most on Si2H6, whose saddle lies under its products. Its changes between like molecules are 83% off, and too few are clear for a verdict. Any complex of the two reactants isn't calculated here. Where a Lewis acid meets a base such as NH3 or H2O, the barrier from their complex can be higher by 100 kJ/mol or more."], "members": [{"member": "HF, which leaves F on the centre and gives H–Cl", "note": "The saddle lies below the separate reactants, which first bind to each other. In enthalpy the saddle lies below the separate products, so parting those takes more than this barrier.", "ωB97M-V": -38.4, "PBE0-D3(BJ)": -42.2, "r²SCAN-D4": -53.9, "ωB97M(2)": -34.0, "CCSD(T)": -33.4}, {"member": "H2O, which leaves OH on the centre and gives H–Cl", "note": "PBE0-D3(BJ) gave no saddle here that could be followed down to both sides, so for this barrier the structures and vibrations of the saddle and the reactants are ωB97M-V's. The saddle lies below the separate reactants, which first bind to each other. In enthalpy the saddle lies below the separate products, so parting those takes more than this barrier.", "ωB97M-V": -1.2, "PBE0-D3(BJ)": -3.5, "r²SCAN-D4": -11.0, "ωB97M(2)": 1.3, "CCSD(T)": 1.0}], "agreement": {"margin": 4.0, "all methods": {"on_each_member's_sign": {"agree": 1, "disagree": 0, "too_close_to_tell": 1}, "on_each_pair's_order": {"agree": 1, "disagree": 0}}, "PBE0-D3(BJ) against ωB97M-V": {"on_each_member's_sign": {"agree": 1, "disagree": 0, "too_close_to_tell": 1}, "on_each_pair's_order": {"agree": 1, "disagree": 0}, "mean_difference": -3.05, "mean_absolute_difference_as_percent_of_the_mean_size": 15.4, "mean_absolute_difference_in_changes_between_members_as_percent_of_their_mean_size": 4.0}, "r²SCAN-D4 against ωB97M-V": {"on_each_member's_sign": {"agree": 1, "disagree": 0, "too_close_to_tell": 1}, "on_each_pair's_order": {"agree": 1, "disagree": 0}, "mean_difference": -12.7, "mean_absolute_difference_as_percent_of_the_mean_size": 63.9, "mean_absolute_difference_in_changes_between_members_as_percent_of_their_mean_size": 15.3}, "ωB97M(2) against ωB97M-V": {"on_each_member's_sign": {"agree": 1, "disagree": 0, "too_close_to_tell": 1}, "on_each_pair's_order": {"agree": 1, "disagree": 0}, "mean_difference": 3.45, "mean_absolute_difference_as_percent_of_the_mean_size": 17.4, "mean_absolute_difference_in_changes_between_members_as_percent_of_their_mean_size": 5.1}, "CCSD(T) against ωB97M-V": {"on_each_member's_sign": {"agree": 1, "disagree": 0, "too_close_to_tell": 1}, "on_each_pair's_order": {"agree": 1, "disagree": 0}, "mean_difference": 3.6, "mean_absolute_difference_as_percent_of_the_mean_size": 18.2, "mean_absolute_difference_in_changes_between_members_as_percent_of_their_mean_size": 7.5}}}]}